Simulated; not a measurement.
{"formula": "Nb5Si3", "space_group": "I4/mcm", "property": "lattice thermal conductivity", "of": {"temperature_K": 300}, "method": {"name": "the phonons' Boltzmann equation with three-phonon, four-phonon and isotope scattering but none by electrons, and wave-like tunnelling between branches, on forces from r²SCAN", "program": "The DFT code, phono3py 4.13 and FourPhonon 1.3, with our own scripts for the force constants", "known_error": "In our test on six metals, against the lattice's part in published calculations that have the electrons' scattering, three came within 15% and three were about 2 to 4 times too high, and four carbides and nitrides that we checked for their high values were 4 to 9 times too high."}, "notes": ["The conductivity is a mean over directions, for the perfect lattice as it is at 0 K, whether or not that survives to this temperature.", "The force constants were fitted to the forces in 68 randomly displaced supercells, without the long-range forces of Born charges, which need a gap.", "In r²SCAN the crystal has no gap, or one of under 0.1 eV. Heat that electrons carry, which is most of a good metal's, is left out, and so is their scattering of phonons. In our test, InAs, InSb and black phosphorus, whose calculated gaps are under 0.1 eV, came within 13% of their measured conductivities. Cu, TiC and θ-TaN came within 15% of the lattice's part in published calculations that have that scattering, but W was 4 times as high. Al was about 2 to 3.5 times as high as published even without it. TiN, HfN, TaC and NbC, which were checked for their high values, were 4 to 9 times as high as published lattice parts.", "The strongest bonds set the cubic forces' share, which says little of a loosely held atom.", "The carriers' medians are weighted by the heat that each mode carries, and that of the free path needn't be the product of the other two. These medians follow whichever modes still carry the heat, so more scattering can raise them.", "Branches are counted from the lowest at each wavevector.", "The phonons' mesh has 450 wavevectors, and a listed mode's share of the heat is that of all its equivalent wavevectors together. The modes nearest Γ also stand for the longer waves that the mesh misses, so their shares, and those of the lowest frequencies, depend on the mesh.", "Tunnelling between branches is in the conductivity, and is left out of the shares of the heat and of the medians.", "The grains' walls are taken to scatter every phonon. The values by axis within one grain have the bulk crystal's tunnelling.", "An element's sites are numbered in the order in which the structure lists them.", "The heat capacity and the diffusivity too are the vibrations' alone.", "The supercells' electrons are smeared by 0.2 eV, which weakens any anomaly that comes from the Fermi surface.", "Wavevectors q are in the reciprocal axes of the conventional cell.", "The remaining notes are on the crystal's structure and ground state.", "A real form can lie above another if it is made at high pressure or temperature. DFT can also misrank two forms, as r²SCAN puts rutile above anatase, and hcp Co above bcc."], "caution": "Some of these results are doubtful; see the notes after them.", "values": {"conductivity_W_per_m_K": 13, "conductivity_by_axis_W_per_m_K": {"a": 13, "b": 13, "c": 12}, "isotopically_pure_conductivity_W_per_m_K": 13, "conductivity_in_100_nm_grains_W_per_m_K": 7.5, "conductivity_by_axis_within_one_100_nm_grain_W_per_m_K": {"a": 7.1, "b": 7.1, "c": 8.2}, "frequency_below_which_heat_is_carried_in_100_nm_grains_cm-1": {"50%": 112, "90%": 192}, "percent_of_heat_by_the_lowest_three_branches_in_100_nm_grains": 53, "lattice_thermal_diffusivity_mm2_per_s": 5.6, "isochoric_heat_capacity_MJ_per_m3_K": 2.3, "heat_carriers": {"median_free_path_nm": 65, "median_speed_km_per_s": 3.7, "median_lifetime_ps": 18, "percent_of_heat_capacity_that_carries_half_the_heat": 1.1}, "frequency_below_which_heat_is_carried_cm-1": {"50%": 98, "90%": 172}, "percent_of_heat_by_frequency_cm-1": {"0 to 50": 21, "50 to 75": 14, "75 to 100": 15, "100 to 125": 21, "125 to 150": 13, "150 to 175": 6, "175 to 200": 3, "200 to 225": 1, "over 225": 5}, "percent_of_heat_by_branch": {"1": 15, "2": 23, "3": 25, "4": 11, "5": 6, "6": 2, "7 to 48": 19}, "modes_that_carry_the_most_heat": [{"branch": 3, "at": "q = (1/5, 0, 0)", "equivalent_wavevectors": 4, "frequency_cm-1": 48, "speed_km_per_s": 7.2, "lifetime_ps": 56, "percent_of_heat": 5.7}, {"branch": 4, "at": "q = (2/5, 1/5, 0)", "equivalent_wavevectors": 8, "frequency_cm-1": 104, "speed_km_per_s": 6.2, "lifetime_ps": 35, "percent_of_heat": 3.9}, {"branch": 2, "at": "q = (1/5, 0, 0)", "equivalent_wavevectors": 4, "frequency_cm-1": 29, "speed_km_per_s": 4.3, "lifetime_ps": 84, "percent_of_heat": 3.1}, {"branch": 3, "at": "q = (1/5, 0, 1/9)", "equivalent_wavevectors": 8, "frequency_cm-1": 65, "speed_km_per_s": 6.3, "lifetime_ps": 18, "percent_of_heat": 2.7}, {"branch": 4, "at": "q = (2/5, 1/5, 1/9)", "equivalent_wavevectors": 16, "frequency_cm-1": 112, "speed_km_per_s": 4.4, "lifetime_ps": 25, "percent_of_heat": 2.7}, {"branch": 3, "at": "q = (1/5, 1/5, 0)", "equivalent_wavevectors": 4, "frequency_cm-1": 68, "speed_km_per_s": 7.0, "lifetime_ps": 29, "percent_of_heat": 2.5}, {"branch": 3, "at": "q = (2/5, 0, 0)", "equivalent_wavevectors": 4, "frequency_cm-1": 94, "speed_km_per_s": 6.5, "lifetime_ps": 40, "percent_of_heat": 2.5}, {"branch": 2, "at": "q = (1/5, 0, 1/9)", "equivalent_wavevectors": 8, "frequency_cm-1": 40, "speed_km_per_s": 4.0, "lifetime_ps": 40, "percent_of_heat": 2.4}], "heat_capacity_weighted_anharmonic_linewidth_percent_of_frequency": 0.63, "cubic_forces_at_classical_thermal_displacements_percent_of_harmonic": 12, "four_phonon_percent_of_heat_carrying_phonons_scattering": 4, "tunnelling_percent_of_conductivity": 2}, "structure": {"cell": {"a": 10.05, "c": 5.063}, "sites": [["Nb", "4b", 0, 0.5, 0.25], ["Nb", "16k", 0.0761, 0.219, 0], ["Si", "4a", 0, 0, 0.25], ["Si", "8h", 0.1645, 0.6645, 0]], "relaxed_in": "r²SCAN", "starting_structure": "a measured one from the Crystallography Open Database"}, "ground_state": {"method": "r²SCAN", "program": "dft", "energy_above_hull_meV_per_atom": 44, "magnetic_order": "none"}, "notes_on_the_results": {"notes": ["Its phonons live so long that scattering by electrons, which is left out, may well dominate. So the conductivity may be several times too high, and fall too fast with temperature.", "The conductivity would be 4% higher without four-phonon scattering, and 1% higher in the relaxation-time approximation.", "Our own correction for the longest sound waves, which phono3py's mesh samples poorly, gives 11% of the conductivity.", "Tunnelling isn't calculated again for the mean values without four-phonon scattering, with one isotope of each element and in grains, but is held at 0.30 W/(m K).", "By the fitted force constants, the lowest optical mode at Γ is 118 cm⁻¹, moving the atoms mostly along c, with 86% of its kinetic energy on Nb (79% on Nb2) and 14% on Si (13% on Si2); and the lowest mode of the waves that double the cell, at q = (1/2, 1/2, 0), is 73 cm⁻¹, moving the atoms mostly along c, with 88% of its kinetic energy on Nb (87% on Nb2) and 12% on Si.", "A separate calculation of its harmonic spectrum, by frozen waves, found no imaginary mode at its own wavevectors.", "The remaining notes are on the crystal's structure and ground state.", "The crystal lies 44 meV per atom above another structure of this formula, a measured one (COD 1528784) in space group I4/mcm too but with its atoms arranged differently."]}, "run_times": {"this_property": ["Drawing of randomly displaced supercells: 1 s on 4 vCPUs (AMD EPYC).", "r²SCAN single point, 72 runs: from 22 s (48 atoms, 36 k-points) to 98 s (80 atoms, 36 k-points) on 16 vCPUs (AMD EPYC), summing to 60 min.", "phono3py and FourPhonon, phonon Boltzmann transport with three-phonon scattering and randomly sampled four-phonon processes, after a fit of force constants to given forces (16 atoms, 450 three-phonon q-points): 3.0 min on 16 vCPUs (Intel Xeon).", "Together these used 17 vCPU-hours."]}}